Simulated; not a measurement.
{"formula": "Ba2InSbO6", "space_group": "Fm-3m", "property": "point defect", "of": {"defect": "Sn on In's site"}, "method": {"name": "HSE06 supercell at one k-point, with the atoms held where r²SCAN left them after a search in PBEsol, and corrected for its size", "program": "VASP 6.6.1, with our DFT code for the band gap and the permittivities, and pydefect 0.10.1 for the correction", "known_error": "Twenty donors' levels were 0.13 eV from measured ones on average, but the eight deeper than 0.1 eV were 0.3 off and the worst 1.2."}, "notes": ["Charges from +1 to −1 were calculated, in a supercell of 60 atoms whose images lie 10.2 Å apart. There, at one mean-value k-point, away from Γ, VASP relaxed nine defect structures with PBEsol, and then, with r²SCAN, the best at each charge that the defect held. A relaxation stops, often at its first step in the second functional, once it is predicted to gain under 4 meV more in the first or 8 meV in the second, and that gain is counted. One that runs out of steps may have up to 50 meV left. The size correction (after Kumagai and Oba) uses a static permittivity of 18.2.", "Only the nearest neighbours are listed, so longer bonds may be left out.", "The remaining notes are on the crystal's structure and ground state.", "The gap of an oxide of Zn, Cd, In or tetravalent Sn in r²SCAN is often half the real one."], "caution": "Some of these results are doubtful; see the notes after them.", "values": {"host_band_gap_eV": 2.62, "stable_charges": [1, 0], "transition_levels": [{"charges": "+1/0", "above_valence_band_eV": 2.62, "below_conduction_band_eV": 0.0, "kind": "shallow donor"}]}, "structure": {"cell": {"a": 8.291}, "sites": [["Ba", "8c", 0.25, 0.25, 0.25], ["In", "4a", 0, 0, 0], ["Sb", "4b", 0.5, 0.5, 0.5], ["O", "24e", 0.26, 0, 0]], "relaxed_in": "r²SCAN", "starting_structure": "a calculated one from the Materials Cloud three-dimensional crystals database, as copied in the data set Massive Atomic Diversity"}, "ground_state": {"method": "r²SCAN", "program": "our DFT code", "energy_above_hull_meV_per_atom": 0, "magnetic_order": "none"}, "notes_on_the_results": {"notes": ["VASP then ran HSE06 on two of the defect's structures and on the perfect cell, with the atoms held. Those are the states that were stable in r²SCAN or might become so, and the hybrid hasn't tested any other charge. The valence-band top is the perfect cell's highest level, moved by r²SCAN's step from its k-point to the true top, and the gap of 2.6 eV is HSE06's by our DFT code. These values leave out spin–orbit coupling, which hardly changes the ground state's gap.", "As the Fermi level rises through the gap, the defect's charge goes from +1 to 0. (+1/0) is shallow: no deeper state of its electron was found, and a hydrogen-like model with a calculated band mass of 0.21 free-electron masses binds it by under 0.01 eV. No negative state was found to be stable in the gap.", "Counting from the valence-band top, the study from r²SCAN's energies, in the same gap, has (+1/0) shallow, under 0.01 eV from the conduction-band bottom by a hydrogen-like model.", "At a charge of +1, it has 6 O at 2.08 Å, where In had 6 O at 2.16 Å.", "At a charge of −1 the extra electrons spread widely from each of the search's usual starting structures that settled in PBEsol, whose conduction band lies too low. So three distorted starting structures were relaxed again at a k-point where that band lies 1.40 eV higher. None gave a settled structure with those electrons localised in the gap. A DX centre isn't ruled out.", "A shallow level's depth isn't the hybrid's own, since the model takes its mass and permittivity from the study in r²SCAN. HSE06 often makes so wide a gap too narrow, by a few tenths of an eV or, in the widest, by over 2 eV, so levels may lie further from one edge or both than is given, and one just inside the true gap may be missed."]}, "run_times": {"this_property": ["Our DFT code, HSE06 single point (10 atoms, 4×4×4 k-mesh): 19 s on 16 vCPUs (AMD EPYC).", "Our DFT code, r²SCAN single point with band energies (10 atoms, 5×5×5 k-mesh, bands at 4 k-points): 6 s on 4 vCPUs (AMD EPYC).", "Our DFT code, r²SCAN DFPT Γ-point phonons, permittivity and Born charges with their ground state (10 atoms, 5×5×5 k-mesh, further k-points of its own for the field's response): 25 s on 16 vCPUs (AMD EPYC).", "pydefect, finite-size charge corrections, 9 runs: 2 to 3 s each on 4 vCPUs (AMD EPYC), summing to 19 s.", "Its runs, timed or not, include those on the perfect crystal, and the semilocal search for the defect's structures."]}}